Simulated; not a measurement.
{"formula": "C4H12CaO10", "space_group": "P-1", "property": "point defect", "of": {"defect": "F on O's site", "site": ["O", "2i", 0.3541, 0.152, 0.1175]}, "method": {"name": "r²SCAN+rVV10 supercell at one k-point, searched from several starting structures in PBEsol, corrected for its size, and set against HSE06's band edges", "program": "VASP 6.6.1, with our DFT code for the band edges and the permittivity, and pydefect 0.10.1 for the correction"}, "notes": ["The remaining notes are on the crystal's structure and ground state.", "The gap in r²SCAN+rVV10 is typically 20 to 30% too narrow, by our tests."], "caution": "Some of these results are doubtful; see the notes after them.", "values": {"stable_charges": null, "transition_levels": null, "formation_energy_with_fermi_level_at_valence_band_top_eV": null, "formation_energy_with_fermi_level_in_mid_gap_eV": null}, "structure": {"cell": {"a": 6.097, "b": 8.205, "c": 10.229, "alpha": 94.67, "beta": 105.09, "gamma": 108.43}, "sites": [["Ca", "2i", 0.1491, 0.3026, 0.2263], ["H", "2i", 0.0217, 0.2542, 0.7937], ["H", "2i", 0.1827, 0.5112, 0.9313], ["H", "2i", 0.1804, 0.9419, 0.045], ["H", "2i", 0.2122, 0.8629, 0.6338], ["H", "2i", 0.2542, 0.7834, 0.0328], ["H", "2i", 0.2306, 0.0195, 0.4097], ["H", "2i", 0.2825, 1.008, 0.7668], ["H", "2i", 0.2636, 0.2613, 0.6283], ["H", "2i", 0.3315, 0.5265, 0.5684], ["H", "2i", 0.3881, 0.1937, 0.0352], ["H", "2i", 0.4726, 0.1715, 0.4435], ["H", "2i", 0.5122, 0.1589, 0.178], ["C", "2i", 0.0778, 0.369, 0.746], ["C", "2i", 0.1222, 0.6522, 0.3856], ["C", "2i", 0.3108, 0.3745, 0.7087], ["C", "2i", 0.488, 0.3566, 0.837], ["O", "2i", 0.1113, 0.8168, 0.004], ["O", "2i", 0.1185, 0.5232, 0.8348], ["O", "2i", 0.1834, 0.5222, 0.4091], ["O", "2i", 0.2168, 0.8818, 0.7303], ["O", "2i", 0.2129, 0.7997, 0.4636], ["O", "2i", 0.2978, 0.1417, 0.4013], ["O", "2i", 0.3272, 0.5137, 0.1003], ["O", "2i", 0.3541, 0.152, 0.1175], ["O", "2i", 0.416, 0.5319, 0.6668], ["O", "2i", 0.4336, 0.2099, 0.8752]], "relaxed_in": "r²SCAN+rVV10", "starting_structure": "a measured one from the Crystallography Open Database"}, "ground_state": {"method": "r²SCAN+rVV10", "program": "our DFT code", "energy_above_hull_meV_per_atom": 71, "magnetic_order": "none"}, "notes_on_the_results": {"notes": ["Charges from +1 to −1 were calculated, in a supercell of 108 atoms whose images lie 8.5 Å apart. There, at one mean-value k-point, away from Γ, VASP relaxed twelve defect structures with PBEsol, and then, with r²SCAN+rVV10, the best at each charge that the defect held. A relaxation stops, often at its first step in the second functional, once it is predicted to gain under 4 meV more in the first or 8 meV in the second, and that gain is counted. One that runs out of steps may have up to 50 meV left. The size correction (after Kumagai and Oba) uses a static permittivity of 4.1 to 4.8 by axis. Of three sites it is on the one that is lowest at a charge of +1, by 0.21 and 1.32 eV in PBEsol. Its other charges were started only there, and on another site its levels may differ. Of the ten sites that O has, only three were calculated.", "The band edges are HSE06's, by our DFT code, 6.1 eV apart. Aligned by the mean electrostatic potential, HSE06's valence-band top lies 0.76 eV below r²SCAN+rVV10's, and its conduction-band bottom 0.57 eV above r²SCAN+rVV10's, whose gap is 4.81 eV with the supercell's settings. Unless it is said below, a deep level stays put while those edges move, so its depth changes by that edge's shift.", "The defect's levels aren't settled, since at a charge of 0 a run didn't finish or didn't settle.", "The study goes on without counting those runs of the defect, so none of the numbers below is settled. As the Fermi level rises through the gap, the defect's charge goes from +1 to −1. (+1/−1) lies 3.24 eV above the valence-band top and 2.90 eV below the conduction-band bottom. It takes more than one electron at once (negative U), and there the charge 0 lies 0.30 eV higher with its electron self-trapped (and its self-interaction taken out). A missing state could only deepen the donor level.", "At a charge of +1, it has 2 H at 1.32 to 1.42 Å, where O had 2 H at 0.98 Å. At a charge of −1, it has 1 H at 1.45 Å, where O had 2 H at 0.98 Å (of which 2 H are now 2.63 to 2.78 Å away), and lies 2.1 Å off the site.", "Formation energy, not settled: 1.66 eV with the Fermi level in mid-gap (−1.41 eV at the valence-band top and −1.07 eV at the conduction-band bottom), with chemical potentials, counted from the elements at 0 K, of −3.34 eV for F and −2.08 eV for O, in equilibrium with elemental C, solid CO₂ from the Materials Project, solid CaCO₃·6H₂O from the Materials Project, solid CaF₂ from the Materials Project and solid CaCO₃ from the Materials Project. By these energies the crystal can't form from H₂ and O₂ at 1000 K and 1 bar (−0.71 eV for H and −1.10 eV for O), so, of the growths that its competing phases allow, the one that needs the least of those gases is taken, whether or not it is the best. Where the energy is below zero, the defect would form until it had moved the Fermi level. These energies put the crystal 71 meV per atom above its competing phases of other formulas, so it is taken as level with them, which narrows the chemical potentials' range or fixes them.", "At a charge of 0 the defect can capture a hole from the valence-band top, which frees 3.54 eV. Its luminescence isn't settled, since its levels aren't, so these numbers are only for information. The atoms then move, by 2.3 amu^½ Å in mass-weighted distance, and give 1.64 eV to phonons, so the emission peaks at 1.89 eV. Of that relaxation, 0.31 eV is the correction for the cell's size, mostly for the ions' polarisation beyond it. The motion and its forces are only those within the cell. By the forces that set off that motion, the phonons' mean energy is 131 meV, and so the Huang–Rhys factor is 13. That makes the band 1.09 eV wide at half its height in the cold, and 1.10 eV at 300 K. The two states' parabolas cross 0.54 eV up, which is the classical barrier to capture without light. Any error in HSE06's gap passes into these energies. This capture is at the level (+1/0), 3.54 eV above the valence-band top and 2.60 eV below the conduction-band bottom. That isn't among the levels above, since the state at a charge of 0 misses being stable by 0.30 eV where it comes nearest. In that state the electron traps itself. 43% of its orbital is on one C, with 38% in all on two O nearby. The C's 2 bonds to O, of 1.24 to 1.31 Å, lengthen by between 0.07 and 0.10 Å, and its bond to C, of 1.50 Å, lengthens by 0.01 Å. At one O, the angle between its two bonds closes from 119° to 108°.", "At a charge of 0 at least one starting structure didn't settle, or rearranged the whole cell, and is left out.", "At a charge of −1 it has moved so far that it is really an interstitial beside a vacancy. Only the nearest neighbours are listed, so longer bonds may be left out.", "The remaining notes are on the crystal's structure and ground state.", "Its volume ends 5% smaller than in the measured structure from which it began. The calculation leaves out thermal and zero-point expansion."], "on_the_method": {"known_error": "Twenty donors' levels were 0.15 eV from measured ones on average, but the seven deeper than 0.1 eV were 0.4 off and the worst 1.4; formation energies were 0.5 eV off for Schottky and Frenkel pairs, nearly all in halides, and a like calculation of neutral oxygen vacancies was 0.8 eV off."}}, "run_times": {"this_property": ["Our DFT code, r²SCAN single point, 2 runs (54 atoms): 11 s (24 k-points) and 20 s (90 k-points) on 16 vCPUs (AMD EPYC).", "Our DFT code, r²SCAN single point with band energies, 3 runs (54 atoms, 24 k-points): from 12 s (bands at 15 k-points) to 31 s (bands at 114 k-points) on 16 vCPUs (AMD EPYC), summing to 57 s.", "Our DFT code, HSE06 single point with band energies (54 atoms, 12 k-points, bands at 2 k-points): 2.6 min on 16 vCPUs (AMD EPYC).", "Our DFT code, r²SCAN single point with band energies (54 atoms, 60 k-points, bands at 4 k-points): 13 s on 16 vCPUs (AMD EPYC).", "Our DFT code, r²SCAN DFPT Γ-point phonons, permittivity and Born charges with their ground state (54 atoms, 24 k-points, further k-points of its own for the field's response): 2.2 min on 16 vCPUs (AMD EPYC).", "pydefect, finite-size charge corrections, 23 runs: 2 to 5 s each on 4 vCPUs, summing to 75 s.", "Its runs, timed or not, include those on the perfect crystal, and any on an element, but not those behind its hull of competing phases."]}}